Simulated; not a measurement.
{"formula": "YPtGe2", "space_group": "Cmcm", "property": "electric field gradients and quadrupole couplings", "method": {"name": "r²SCAN", "program": "dft", "known_error": "These runs use's own PAW data, which differ from the ground state's."}, "notes": ["The gradients are for atoms at rest. Vzz is the tensor's principal value of largest size. A coupling is the size of eQVzz/h, for the isotope's tabulated quadrupole moment Q (Stone, IAEA, INDC(NDS)-0833, 2021). A site's number counts its element's sites in the structure's order.", "Spin–orbit coupling is left out, which can move the gradients at and beside Pt. In our tests it moved some heavy elements' by next to nothing, and Bi's in Bi₂Se₃ by over half.", "We haven't compared a gradient at Pt with measurement, so the known error doesn't cover it."], "caution": "Some of these results are doubtful; see the notes after them.", "values": {"sites": {"Y": {"Vzz_1e21_V_per_m2": 3.42, "asymmetry": 0.16}, "Pt": {"Vzz_1e21_V_per_m2": -7.94, "asymmetry": 0.72, "Vzz_axis": "along b (towards a neighbouring Ge)"}, "Ge1": {"Vzz_1e21_V_per_m2": 10.4, "asymmetry": 0.73, "isotope": "73Ge", "quadrupole_coupling_size_MHz": 49.4, "highest_NQR_line_MHz": 7.87}, "Ge2": {"Vzz_1e21_V_per_m2": -7.67, "asymmetry": 0.52, "isotope": "73Ge", "quadrupole_coupling_size_MHz": 36.4, "highest_NQR_line_MHz": 5.93}}}, "structure": {"cell": {"a": 4.097, "b": 17.492, "c": 4.37}, "sites": [["Y", "4c", 0, 0.1043, 0.25], ["Pt", "4c", 0, 0.3281, 0.25], ["Ge", "4c", 0, 0.4663, 0.25], ["Ge", "4c", 0, 0.7454, 0.25]], "relaxed_in": "r²SCAN", "starting_structure": "a calculated one from the Alexandria database"}, "ground_state": {"method": "r²SCAN", "program": "dft", "energy_above_hull_meV_per_atom": 64, "magnetic_order": "none"}, "notes_on_the_results": {"notes": ["By Löwdin's projections in the DFT code, Pt's d orbitals hold 8.96 electrons, and dxy + dx²−y² − (dxz + dyz)/2 − dz² is 0.00, with z along the axis of Vzz. These counts move charge from anions to cations, so they compare only between sites with like neighbours, and to about 0.03 electron. A positive imbalance makes Vzz more positive, but uneven p orbitals, which aren't counted, often outweigh it.", "The gradient at Pt is what is left of large parts that cancel.", "At Y, Ge1 and Ge2, a coarser mesh of k-points may change the gradient by up to a quarter, or by 0.04 × 10²¹ V/m² where it is small.", "The remaining notes are on the crystal's structure and ground state.", "The crystal lies 64 meV per atom above another structure of this formula, one from the Materials Project in space group Immm."]}, "run_times": {"this_property": ["r²SCAN single point with electric field gradients (8 atoms, 2,560 k-points): 4.8 min on 4 vCPUs (Intel Xeon).", "r²SCAN single point with electric field gradients on a coarser k-mesh as a check (8 atoms, 1,296 k-points): 85 s on 4 vCPUs (Intel Xeon).", "r²SCAN single point (8 atoms, 540 k-points): 26 s on 4 vCPUs (Intel Xeon).", "Together these used 27 vCPU-minutes."]}}